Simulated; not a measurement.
{"formula": "La3Pt8Al", "space_group": "R3m", "property": "electric field gradients and quadrupole couplings", "method": {"name": "r²SCAN", "program": "dft", "known_error": "These runs use's own PAW data, which differ from the ground state's."}, "notes": ["The gradients are for atoms at rest. Vzz is the tensor's principal value of largest size. A coupling is the size of eQVzz/h, for the isotope's tabulated quadrupole moment Q (Stone, IAEA, INDC(NDS)-0833, 2021). A site's number counts its element's sites in the structure's order.", "Spin–orbit coupling is left out, which can move the gradients at and beside Pt. In our tests it moved some heavy elements' by next to nothing, and Bi's in Bi₂Se₃ by over half.", "At La1, La2, La3 and Al, a coarser mesh of k-points may change the gradient by up to a quarter, or by 0.04 × 10²¹ V/m² where it is small."], "values": {"sites": {"La1": {"Vzz_1e21_V_per_m2": 4.61, "asymmetry": 0.0, "isotope": "139La", "quadrupole_coupling_size_MHz": 23.0, "highest_NQR_line_MHz": 4.92}, "La2": {"Vzz_1e21_V_per_m2": 1.29, "asymmetry": 0.0, "isotope": "139La", "quadrupole_coupling_size_MHz": 6.45, "highest_NQR_line_MHz": 1.38}, "La3": {"Vzz_1e21_V_per_m2": 5.41, "asymmetry": 0.0, "isotope": "139La", "quadrupole_coupling_size_MHz": 27.0, "highest_NQR_line_MHz": 5.78}, "Pt1": {"Vzz_1e21_V_per_m2": -24.6, "asymmetry": 0.0, "Vzz_axis": "along c"}, "Pt2": {"Vzz_1e21_V_per_m2": -26.8, "asymmetry": 0.0, "Vzz_axis": "along c"}, "Pt3": {"Vzz_1e21_V_per_m2": -23.9, "asymmetry": 0.32, "Vzz_axis": "at 69° to its shortest bond (to Al)"}, "Pt4": {"Vzz_1e21_V_per_m2": -31.2, "asymmetry": 0.18, "Vzz_axis": "at 34° to its shortest bond (to Pt)"}, "Al": {"Vzz_1e21_V_per_m2": -1.88, "asymmetry": 0.0, "isotope": "27Al", "quadrupole_coupling_size_MHz": 6.68, "highest_NQR_line_MHz": 2.0}}}, "structure": {"cell": {"a": 5.517, "c": 26.848}, "sites": [["La", "3a", 0, 0, 0], ["La", "3a", 0, 0, 0.1314], ["La", "3a", 0, 0, 0.5239], ["Pt", "3a", 0, 0, 0.3189], ["Pt", "3a", 0, 0, 0.8205], ["Pt", "9b", 0.1643, 0.8357, 0.4043], ["Pt", "9b", 0.1682, 0.8318, 0.9033], ["Al", "3a", 0, 0, 0.6644]], "relaxed_in": "r²SCAN", "starting_structure": "a calculated one from the Alexandria database"}, "ground_state": {"method": "r²SCAN", "program": "dft", "energy_above_hull_meV_per_atom": 111, "magnetic_order": "none"}, "notes_on_the_results": {"notes": ["By Löwdin's projections in the DFT code, Pt1's d orbitals hold 8.97 electrons, and dxy + dx²−y² − (dxz + dyz)/2 − dz² is +0.10, with z along the axis of Vzz; Pt2's d orbitals hold 8.97 electrons, and dxy + dx²−y² − (dxz + dyz)/2 − dz² is +0.10, with z along the axis of Vzz; Pt4's d orbitals hold 8.95 electrons, and dxy + dx²−y² − (dxz + dyz)/2 − dz² is +0.10, with z along the axis of Vzz. These counts move charge from anions to cations, so they compare only between sites with like neighbours, and to about 0.03 electron. A positive imbalance makes Vzz more positive, but uneven p orbitals, which aren't counted, often outweigh it.", "The gradient at Pt1, Pt2, Pt3 and Pt4 is what is left of large parts that cancel.", "We haven't compared a gradient at Pt1, Pt2, Pt3 and Pt4 with measurement, so the known error doesn't cover it."]}, "run_times": {"this_property": ["r²SCAN single point with electric field gradients (12 atoms, 864 k-points): 1.9 min on 4 vCPUs (Intel Xeon).", "r²SCAN single point with electric field gradients on a coarser k-mesh as a check (12 atoms, 392 k-points): 39 s on 4 vCPUs (Intel Xeon).", "r²SCAN single point (12 atoms, 392 k-points): 84 s on 4 vCPUs (Intel Xeon).", "Together these used 16 vCPU-minutes."]}}